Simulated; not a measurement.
{"material": "amorphous SiO₂/largely crystalline HfO₂ with an oxide layer of 75% Tc and 25% Ba", "family": "dipole layers between amorphous silica and largely crystalline hafnia", "design": {"dopant": "Tc", "codopant": "Ba", "share": 25}, "added_cations_1e14_per_cm2": {"Ba": 1.81, "Tc": 5.44}, "method": "Learned potentials made this structure. NEP89 quenched the two films, and PET-MAD relaxed them, and then, with every mass set to 25 u, melted the middle of the stack at 5000 K, held it at 3200 K for 4.5 ps, cooled it to 1400 K in 9 ps and then to 100 K, and relaxed it. r²SCAN at 500 eV (PAW, Γ point, dipole correction) then relaxed it for up to 12 steps, towards 0.12 eV/Å. Atoms tagged 0 stayed where the potentials put them, and those tagged 2 moved as one body. The undoped stacks' and crystalline oxides' values were calculated beforehand in the DFT code, with the same PAW files. A threshold shift is the vacuum step of a blank, which is the same stack with a layer of HfO₂, less this stack's. In trials with Tc alone, no chain of bonds joined the silica to the hafnia in 8 of 11 cells. The shift of such a cell is that of two separate faces with the oxide between them, and not of a bonded gate stack.", "check_against_measurements": "This method missed its check: for six elements, differences between mean shifts were 0.32 V off, where 0.25 was allowed and predicting no change gives 0.44. That supports a large change's direction, and not its size. The other quantities are unchecked. No measured shift was compared for Ba. No measured shift was compared for Tc.", "limits": "There is no silicon channel, gate metal or fixed charge, and the layer was put at the interface by hand. The potentials have no explicit long-range electrostatics. PET-MAD's energies favour large dipoles more than r²SCAN's do, so it probably exaggerates differences between layers. The slab's free faces can set its gap. The melt's height is fixed by an assumed volume for each oxide, which the added thickness mostly repeats.", "note": "This is one small glass. Its step scatters from glass to glass by 0.6 to 1.2 V, depending on the layer, so only the mean of many is a prediction. A state's shares are as the DFT code divides it among the atoms, and another division would give other shares.", "zero_of_the_shifts": "The blank only adds HfO₂ to HfO₂, which should shift nothing, yet its vacuum step lies 0.26 ± 0.05 V from that of the stack with no layer, for an unknown cause. So the zero of these shifts is unsure by about that much, and those from the blank were mostly more negative than the measured ones.", "left_out_of_the_mean_because": "the gap was under 0.2 eV", "r2SCAN": {"vacuum_step_hafnia_less_silica_eV": -0.513, "slab_gap_eV": 0.033, "highest_filled_state_shares": {"O": 0.94, "Si": 0.0, "Hf": 0.05, "Tc": 0.0, "Ba": 0.0}, "lowest_empty_state_shares": {"O": 0.48, "Si": 0.02, "Hf": 0.0, "Tc": 0.5, "Ba": 0.0}, "threshold_shift_V": -0.904, "largest_force_left_eV_per_angstrom": 0.224, "dopants": {"Ba": {"effective_coordination_number": 5.91, "oxygen_bond_angstrom": 2.708, "share_of_its_oxygens_on_Si": 0.43, "share_of_its_oxygens_on_Hf": 0.0}, "Tc": {"effective_coordination_number": 4.14, "oxygen_bond_angstrom": 1.747, "share_of_its_oxygens_on_Si": 0.19, "share_of_its_oxygens_on_Hf": 0.37}}, "Si_O_Si_bridges": 43, "oxygens_on_one_Si": 10, "O_O_bonds": 0}, "structure_from_the_learned_potentials": {"cell_angstrom": [10.5, 10.5, 32.0], "elements": "O O O O O O Si O O O O O Si Si O O Si O O Si O O Si Si O O O Si O Si Si O O O O O Si O O O Si O O Si Si Si O Si Si Si Si Si O O Si Si O O O O O Si O O Si O O O O O O O Hf O Hf Hf O Hf Hf Hf O Hf O O O O O O O Hf Hf O Hf Hf O O O O Hf O O O Hf O O O O Hf O O O O O Hf O O O Hf Hf Hf O Hf O O O Hf Hf O O O O O O O O O O Hf Hf O O O Hf O O O O O Tc O O O Ba Tc O O O Tc O O Ba O O O O O Tc O O O Tc O O Tc O", "tags": "1101110100001111010000111111010101100110101000101111100111111001100000012111212122221221212121112122112121121112211121111222212211221222212111221111111111111111111111111111111", "positions_angstrom": [[9.851, 4.303, 13.272], [3.533, 9.669, 12.531], [5.738, 10.232, 6.488], [6.076, 9.906, 11.998], [3.874, 0.46, 15.795], [4.422, 1.095, 10.866], [6.43, 6.566, 7.717], [2.222, 6.591, 11.851], [1.25, 0.537, 7.602], [0.655, 1.933, 5.481], [3.642, 8.702, 6.927], [6.142, 5.999, 9.238], [4.633, 1.575, 15.008], [4.87, 6.396, 10.221], [10.085, 1.232, 9.238], [8.556, 0.244, 11.36], [0.728, 7.141, 8.118], [2.307, 2.043, 9.523], [9.621, 7.134, 5.571], [8.644, 1.46, 8.456], [10.139, 5.967, 7.875], [3.02, 0.403, 5.809], [2.71, 3.969, 14.476], [9.167, 7.388, 13.173], [9.597, 4.993, 15.799], [7.675, 2.398, 12.464], [1.46, 3.068, 13.893], [2.813, 5.094, 11.725], [0.461, 9.756, 5.376], [7.623, 9.952, 12.41], [0.999, 1.764, 8.638], [3.894, 5.051, 10.536], [2.16, 6.698, 7.465], [0.856, 7.334, 9.717], [0.024, 7.319, 16.915], [4.944, 6.432, 7.002], [1.363, 0.512, 5.985], [7.999, 2.283, 9.758], [8.219, 6.213, 13.798], [7.773, 0.113, 8.23], [3.321, 0.782, 9.73], [8.379, 9.39, 6.059], [4.87, 1.326, 13.405], [7.14, 9.61, 7.116], [4.124, 10.233, 6.866], [3.674, 7.267, 7.637], [3.801, 2.983, 15.13], [10.28, 2.947, 6.466], [0.916, 7.358, 11.316], [8.824, 4.818, 14.4], [2.023, 10.038, 11.907], [8.651, 1.864, 11.215], [1.519, 4.122, 11.545], [0.056, 8.493, 7.522], [9.87, 8.713, 6.069], [4.716, 0.241, 12.219], [1.473, 0.736, 12.753], [0.98, 8.808, 12.001], [7.692, 0.203, 13.855], [10.065, 6.755, 11.997], [8.128, 8.444, 12.561], [9.252, 5.818, 6.519], [8.962, 2.128, 7.004], [5.303, 6.947, 11.628], [0.496, 3.393, 12.572], [9.746, 4.379, 5.875], [3.961, 7.389, 9.233], [6.796, 8.162, 7.78], [7.65, 5.815, 6.924], [4.055, 0.388, 8.36], [0.745, 3.134, 7.782], [2.326, 10.136, 10.295], [5.147, 6.645, 25.094], [5.063, 6.869, 22.977], [6.923, 8.208, 22.435], [8.729, 5.62, 21.326], [5.147, 2.761, 26.567], [4.982, 0.054, 20.671], [3.397, 4.057, 26.197], [10.026, 7.382, 18.992], [1.647, 2.761, 26.57], [6.898, 9.308, 26.195], [10.397, 0.278, 24.809], [6.897, 2.807, 24.613], [8.649, 9.381, 22.358], [5.15, 8.013, 26.565], [5.147, 10.453, 26.619], [1.026, 2.689, 20.307], [3.395, 2.806, 24.612], [6.878, 2.505, 22.474], [3.397, 9.307, 26.195], [0.087, 4.588, 21.854], [6.895, 4.057, 26.197], [10.324, 2.616, 22.291], [8.164, 3.78, 21.598], [3.031, 4.42, 21.504], [3.397, 0.279, 24.805], [6.243, 1.803, 15.448], [8.645, 6.643, 25.095], [10.401, 8.057, 24.609], [1.102, 5.958, 18.905], [8.688, 1.726, 23.091], [10.398, 9.305, 26.196], [1.625, 1.953, 22.886], [3.398, 5.53, 24.808], [3.357, 6.872, 20.949], [2.632, 8.891, 17.523], [1.647, 6.643, 25.093], [6.906, 1.14, 20.996], [8.701, 6.84, 22.991], [8.093, 0.527, 18.662], [8.648, 8.012, 26.566], [8.647, 10.454, 26.624], [4.958, 5.62, 21.342], [3.884, 1.689, 20.731], [7.015, 9.257, 20.438], [10.398, 2.805, 24.615], [0.703, 5.357, 16.878], [10.414, 8.436, 22.603], [3.535, 2.663, 22.376], [9.69, 9.273, 19.827], [5.148, 1.394, 25.094], [3.398, 8.056, 24.61], [1.647, 5.203, 26.62], [5.147, 5.203, 26.622], [1.635, 5.797, 21.12], [1.647, 1.393, 25.097], [8.648, 2.762, 26.57], [4.647, 5.222, 16.592], [5.124, 1.498, 23.027], [8.644, 5.203, 26.623], [6.896, 5.529, 24.807], [1.643, 6.828, 22.912], [6.901, 8.058, 24.609], [1.647, 8.011, 26.564], [6.9, 0.281, 24.807], [1.648, 10.452, 26.622], [3.32, 8.393, 22.374], [10.396, 4.057, 26.199], [1.564, 9.42, 22.621], [8.482, 8.249, 17.773], [5.253, 9.356, 22.405], [8.649, 1.394, 25.098], [10.395, 5.529, 24.809], [6.624, 3.484, 17.451], [5.038, 8.493, 16.183], [7.069, 6.154, 17.263], [5.384, 3.929, 22.298], [7.656, 2.044, 14.309], [9.537, 1.17, 20.855], [8.845, 5.93, 19.362], [5.401, 5.013, 19.417], [1.447, 0.404, 15.21], [5.925, 4.99, 17.706], [7.449, 3.95, 14.526], [9.99, 7.952, 14.483], [3.139, 3.137, 18.48], [1.607, 2.491, 18.692], [1.55, 0.881, 18.18], [10.455, 7.136, 21.001], [5.461, 6.808, 14.005], [5.032, 10.258, 18.567], [2.106, 5.016, 15.563], [9.519, 10.1, 16.155], [10.116, 2.411, 11.634], [6.853, 6.542, 21.217], [4.33, 8.866, 17.696], [3.43, 4.77, 13.234], [0.559, 3.406, 17.587], [4.719, 7.533, 18.655], [8.386, 10.482, 20.21], [3.404, 9.448, 20.698], [9.135, 2.02, 15.072], [9.043, 8.481, 16.129], [7.56, 8.384, 15.333]]}, "structure_after_r2SCAN": {"cell_angstrom": [10.5, 10.5, 32.0], "elements": "O O O O O O Si O O O O O Si Si O O Si O O Si O O Si Si O O O Si O Si Si O O O O O Si O O O Si O O Si Si Si O Si Si Si Si Si O O Si Si O O O O O Si O O Si O O O O O O O Hf O Hf Hf O Hf Hf Hf O Hf O O O O O O O Hf Hf O Hf Hf O O O O Hf O O O Hf O O O O Hf O O O O O Hf O O O Hf Hf Hf O Hf O O O Hf Hf O O O O O O O O O O Hf Hf O O O Hf O O O O O Tc O O O Ba Tc O O O Tc O O Ba O O O O O Tc O O O Tc O O Tc O", "tags": "1101110100001111010000111111010101100110101000101111100111111001100000012111212122221221212121112122112121121112211121111222212211221222212111221111111111111111111111111111111", "positions_angstrom": [[9.811, 4.277, 13.155], [3.542, 9.643, 12.523], [5.738, 10.232, 6.488], [6.072, 9.88, 11.935], [3.892, 0.507, 15.785], [4.414, 1.086, 10.857], [6.43, 6.566, 7.717], [2.232, 6.587, 11.833], [1.25, 0.537, 7.602], [0.655, 1.933, 5.481], [3.642, 8.702, 6.927], [6.142, 5.999, 9.238], [4.621, 1.592, 14.947], [4.874, 6.401, 10.209], [10.083, 1.225, 9.233], [8.54, 0.26, 11.261], [0.728, 7.141, 8.118], [2.303, 2.035, 9.526], [9.621, 7.134, 5.571], [8.644, 1.46, 8.456], [10.139, 5.967, 7.875], [3.02, 0.403, 5.809], [2.692, 4.004, 14.407], [9.142, 7.329, 13.023], [9.5, 4.915, 15.685], [7.681, 2.401, 12.397], [1.448, 3.102, 13.812], [2.82, 5.096, 11.67], [0.461, 9.756, 5.376], [7.628, 9.915, 12.275], [0.999, 1.764, 8.638], [3.907, 5.05, 10.493], [2.16, 6.698, 7.465], [0.894, 7.355, 9.696], [-0.166, 7.275, 16.735], [4.944, 6.432, 7.002], [1.363, 0.512, 5.985], [8.003, 2.329, 9.719], [8.155, 6.167, 13.626], [7.773, 0.113, 8.23], [3.306, 0.767, 9.727], [8.379, 9.39, 6.059], [4.914, 1.291, 13.371], [7.14, 9.61, 7.116], [4.124, 10.233, 6.866], [3.674, 7.267, 7.637], [3.758, 2.973, 15.051], [10.28, 2.947, 6.466], [0.929, 7.351, 11.287], [8.781, 4.806, 14.264], [2.013, 10.014, 11.944], [8.672, 1.878, 11.15], [1.515, 4.139, 11.466], [0.056, 8.493, 7.522], [9.87, 8.713, 6.069], [4.712, 0.207, 12.184], [1.478, 0.703, 12.81], [0.97, 8.785, 11.997], [7.713, 0.222, 13.717], [10.067, 6.692, 11.877], [8.173, 8.431, 12.374], [9.252, 5.818, 6.519], [8.962, 2.128, 7.004], [5.289, 6.978, 11.605], [0.501, 3.401, 12.491], [9.746, 4.379, 5.875], [3.961, 7.389, 9.233], [6.796, 8.162, 7.78], [7.65, 5.815, 6.924], [4.055, 0.388, 8.36], [0.745, 3.134, 7.782], [2.314, 10.14, 10.325], [4.796, 6.733, 24.793], [4.697, 6.941, 22.675], [6.61, 8.314, 22.145], [8.409, 5.683, 21.071], [4.796, 2.849, 26.266], [4.611, 0.209, 20.444], [3.046, 4.145, 25.896], [9.705, 7.401, 18.754], [1.296, 2.85, 26.268], [6.547, 9.396, 25.894], [10.046, 0.366, 24.508], [6.546, 2.895, 24.312], [8.306, 9.485, 22.092], [4.798, 8.101, 26.264], [4.796, 10.541, 26.318], [0.833, 2.837, 20.08], [3.044, 2.894, 24.311], [6.552, 2.578, 22.168], [3.046, 9.396, 25.894], [-0.236, 4.666, 21.604], [6.544, 4.145, 25.896], [9.962, 2.695, 22.005], [7.873, 3.834, 21.334], [2.736, 4.541, 21.283], [3.046, 0.367, 24.504], [6.247, 1.802, 15.376], [8.294, 6.731, 24.794], [10.05, 8.146, 24.307], [0.823, 5.949, 18.726], [8.337, 1.779, 22.787], [10.046, 9.393, 25.895], [1.275, 2.038, 22.597], [3.047, 5.618, 24.507], [3.026, 6.971, 20.638], [2.461, 9.073, 16.84], [1.296, 6.731, 24.792], [6.556, 1.229, 20.671], [8.38, 6.942, 22.698], [7.764, 0.59, 18.342], [8.296, 8.1, 26.265], [8.296, 10.542, 26.323], [4.637, 5.733, 21.054], [3.371, 1.805, 20.381], [6.696, 9.335, 20.145], [10.047, 2.893, 24.314], [0.606, 5.288, 16.772], [10.056, 8.527, 22.314], [3.168, 2.773, 22.114], [9.354, 9.319, 19.585], [4.797, 1.482, 24.793], [3.047, 8.145, 24.309], [1.296, 5.291, 26.319], [4.796, 5.291, 26.32], [1.313, 5.864, 20.878], [1.296, 1.481, 24.795], [8.297, 2.851, 26.268], [4.488, 5.325, 16.264], [4.746, 1.559, 22.651], [8.292, 5.291, 26.322], [6.545, 5.617, 24.506], [1.317, 6.929, 22.628], [6.55, 8.146, 24.308], [1.296, 8.1, 26.263], [6.548, 0.369, 24.506], [1.297, 10.541, 26.321], [2.973, 8.457, 22.098], [10.045, 4.145, 25.898], [1.222, 9.502, 22.313], [8.256, 8.315, 17.5], [4.911, 9.431, 22.098], [8.298, 1.483, 24.797], [10.044, 5.618, 24.508], [6.348, 3.539, 17.297], [5.103, 8.72, 15.884], [6.948, 6.161, 16.783], [5.073, 3.995, 21.927], [7.632, 2.011, 14.224], [9.204, 1.273, 20.514], [8.517, 5.964, 19.094], [5.225, 5.351, 19.06], [1.366, 0.685, 15.321], [5.758, 5.11, 17.393], [7.432, 3.877, 14.417], [9.963, 7.854, 14.325], [3.164, 3.568, 18.456], [1.8, 2.594, 18.658], [1.956, 0.999, 18.129], [10.114, 7.185, 20.737], [5.413, 6.831, 14.0], [4.715, 10.41, 18.336], [2.031, 5.049, 15.448], [9.549, 10.056, 15.933], [10.146, 2.371, 11.585], [6.542, 6.628, 20.971], [4.131, 9.112, 17.251], [3.445, 4.753, 13.164], [0.727, 3.29, 17.367], [4.34, 7.755, 18.216], [8.058, 10.556, 19.89], [3.04, 9.569, 20.43], [9.11, 1.995, 14.982], [8.977, 8.464, 15.91], [7.548, 8.427, 15.015]]}, "run_times": ["melt and quench of 2 cells with the learned potential PET-MAD, 64 runs (175 atoms): 2,248 to 10,662 s each on 4 vCPUs (AMD EPYC, Intel Xeon).", "r²SCAN relaxation, 127 runs (175 atoms): 218 to 2,602 s each on 16 vCPUs (AMD EPYC, Intel Xeon).", "HSE06 single point, 2 runs (175 atoms): 895 to 1,028 s each on 16 vCPUs (AMD EPYC)."]}